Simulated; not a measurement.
{"formula": "Sr2ScP2", "space_group": "Ibam", "property": "plasma frequency and Fermi velocity", "method": {"name": "r²SCAN+rVV10", "program": "The DFT code and BoltzTraP2 26.3.1", "known_error": "In our tests on 28 metals, its plasma frequencies missed the measured ones by 13% in the median and were mostly too high, most of all in the magnets Fe and FeSn, at 1.7 and 2.6 times the measured."}, "notes": ["BoltzTraP2 interpolated the bands from 195 irreducible k-points. The sums over the Fermi surface are at 300 K, without spin–orbit coupling. The plasma frequency is Drude's, unscreened. All electrons are taken to have one mean free path λ, which isn't calculated. Correlations that make electrons heavier are left out.", "These are the figures of the magnetic order that is given, and can change much with that order.", "The remaining notes are on the crystal's structure and ground state.", "r²SCAN+rVV10 can give a metal moments that are too large, or that the real one lacks, and can choose the wrong order."], "caution": "Some of these results are doubtful; see the notes after them.", "structure": {"cell": {"a": 7.147, "b": 12.171, "c": 6.272}, "sites": [["Sr", "8j", 0.1544, 0.3518, 0], ["Sc", "4a", 0, 0, 0.25], ["P", "8j", 0.2289, 0.1076, 0]], "relaxed_in": "r²SCAN+rVV10", "starting_structure": "a calculated one from the Alexandria database"}, "values": {"plasma_frequency_eV": 1.22, "rms_fermi_velocity_1e5_m_per_s": 2.37, "resistivity_times_mean_free_path_1e-16_ohm_m2": 89.2, "lowest_plasma_frequency_eV": 0.54, "highest_plasma_frequency_eV": 1.47, "resistivity_times_mean_free_path_along_best_axis_1e-16_ohm_m2": 50.8, "resistivity_times_mean_free_path_along_worst_axis_1e-16_ohm_m2": 547}, "ground_state": {"method": "r²SCAN+rVV10", "program": "dft", "energy_above_hull_meV_per_atom": 93, "magnetic_order": "antiferromagnetic"}, "notes_on_the_results": {"notes": ["The plasma frequency is 1.47 eV along c, 1.41 along a and 0.54 along b, with a root mean square of 1.22. On their own k-mesh, these sums have 0.28 states per eV and atom at the Fermi level.", "The resistivity times λ is 50.8 × 10⁻¹⁶ Ω m² along a, 82.5 along c and 547 along b, with a harmonic mean of 89.2.", "In this method it has few carriers, whose number rests on a slight overlap of the bands, so these figures are only rough."]}, "run_times": {"this_property": ["r²SCAN+rVV10 single point with band energies, 5 runs (20 atoms, 160 k-points, spin-polarised): from 33 s (bands at 80 k-points) to 1.7 min (bands at 320 k-points) on 16 vCPUs, summing to 5.8 min.", "BoltzTraP2, band interpolation and Boltzmann transport, 3 runs (20 atoms): from 3 s (14 bands, 36 irreducible k-points) to 4 s (16 bands, 195 irreducible k-points) on 4 vCPUs (Intel Xeon), summing to 11 s.", "Together these used 93 vCPU-minutes."]}}